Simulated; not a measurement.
{"formula": "CsLuMnSe3", "space_group": "Cmcm", "property": "magnetic ordering temperature, exchange couplings and magnons", "method": {"name": "r²SCAN linear response, with a classical Monte Carlo", "program": "The DFT code and UppASD 6.0.2", "known_error": "On insulators it came within a fifth of the measured ordering temperature for 10 of 16 in our first test, but within a quarter for only 3 of 11 in a second, where it gave 0.5 to 5 times the measured one."}, "notes": ["The spins are turned slightly, with all the electrons free to relax, and the energy is mapped on E = −Σ J e·e over pairs of unit vectors, so a positive J favours parallel spins.", "The response is on a k-mesh of 45 points, with 252 empty bands and a smearing of 0.05 eV.", "The Curie–Weiss temperature is much rougher than an ordering temperature, and can have the wrong sign where couplings compete.", "A coupling's neighbours are the number of such pairs that an atom of its first site has, on average.", "With the same couplings, quantum spins S would have mean-field and Curie–Weiss temperatures (S + 1)/S times as large as these classical ones.", "For Cr, Mn, Fe and Ni, r²SCAN's couplings are about 1.1 to 1.7 times too strong (judging by Alaei et al., arXiv:2504.15764). Classical spins order too low, which partly hides that in the temperature.", "The remaining notes are on the crystal's structure and ground state.", "Without a U, the gap in r²SCAN+rVV10 of a compound with moments on an open d shell can be several times too narrow.", "r²SCAN+rVV10 can choose the wrong magnetic order, or give one to a crystal that really has none."], "caution": "Some of these results are doubtful; see the notes after them.", "structure": {"cell": {"a": 4.098, "b": 15.82, "c": 10.822}, "sites": [["Cs", "4c", 0, 0.2596, 0.25], ["Lu", "4a", 0, 0, 0], ["Mn", "4c", 0, 0.5409, 0.25], ["Se", "4c", 0, 0.9468, 0.25], ["Se", "8f", 0, 0.3822, 0.551]], "relaxed_in": "r²SCAN+rVV10", "starting_structure": "a calculated one, made by putting other elements into a structure from the Materials Project or the Crystallography Open Database and relaxing it with the learned potential PET-OMat"}, "values": {"neel_temperature_K": 117, "mean_field_temperature_K": 261, "curie_weiss_temperature_K": -324, "model_keeps_the_order": true, "magnon_bandwidth_meV": 31, "fastest_magnon_speed_km_per_s": 19, "mean_spins_with_what_they_induce_μB": {"Mn": 4.89}, "chief_couplings": [{"pair": "Mn–Mn", "distance_Å": 4.1, "neighbours": 2, "spins": "opposed", "J_meV": -22.5}, {"pair": "Mn–Mn", "distance_Å": 5.56, "neighbours": 2, "spins": "parallel", "J_meV": -4.2}, {"pair": "Mn–Mn", "distance_Å": 6.91, "neighbours": 4, "spins": "opposed", "J_meV": -7.6}, {"pair": "Mn–Mn", "distance_Å": 8.79, "neighbours": 4, "spins": "half opposed", "J_meV": -0.14}]}, "ground_state": {"method": "r²SCAN+rVV10", "program": "dft", "energy_above_hull_meV_per_atom": 0, "magnetic_order": "antiferromagnetic"}, "notes_on_the_results": {"notes": ["In this calculation it is an insulator.", "All of one atom's couplings add up to: Mn +67.6 meV. In such a sum each counts as positive where it favours this order. The model fades them out between 7 and 14 Å, and each sum is of the faded ones, though the chief couplings are given whole. In the model, parallel spins lie 76 meV per spin above this order, with the structure held.", "In the model this order is stable against every small turn, so no spiral, canting or other order lies lower.", "In one direction its order has next to no stiffness, since its layers or chains are hardly coupled or since couplings cancel, and a lone layer or chain of such spins never quite orders. So the Monte Carlo's figure is only an estimate: the temperature at which the order spreads across the finite sample that was simulated, or across one of its layers. Whether and where the real crystal orders would depend on its anisotropy and on quantum fluctuations, which are left out.", "The magnons are from linear spin-wave theory without anisotropy. The long waves' speed in the slowest direction couldn't be settled."]}, "run_times": {"this_property": ["r²SCAN single point (24 atoms, 24 k-points, spin-polarised, light settings): 23 s on 16 vCPUs (Intel Xeon).", "r²SCAN single point with exchange couplings (24 atoms, 45 k-points, spin-polarised): 4.3 min on 32 vCPUs (AMD EPYC).", "UppASD, classical Heisenberg Monte Carlo temperature scan with the model's ground state and spin waves (4 spins and 140 couplings per cell, supercells of some thousands of spins): 27 s on 16 vCPUs (Intel Xeon).", "Together these used 2.5 vCPU-hours."]}}